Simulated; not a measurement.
{"formula": "Cs2B12Cl12", "space_group": "Fm-3", "property": "refractive index and optical absorption", "method": {"name": "r²SCAN+rVV10 by independent particles, moved to HSE06's gap, without excitons, local fields, phonons or spin–orbit coupling", "program": "dft", "known_error": "In our tests on 54 crystals with direct gaps over 1.2 eV, it missed the refractive index measured below the gap by 3% on average, while Abbe numbers were about a quarter too high, and absorption near the edge was often only half the measured."}, "notes": ["The onsets rest on HSE06's gap, which is too narrow in such halides, and leave out excitons, which lower a real edge and so take back part of that error. In our tests on five, that gap lay from 1.5 eV under the measured edge of absorption to 0.3 above it.", "The remaining notes are on the crystal's structure and ground state.", "The gap in r²SCAN+rVV10 is typically 20 to 30% too narrow, by our tests."], "values": {"refractive_index_at_long_wavelengths": 1.69, "electronic_permittivity": 2.85, "refractive_index_at_589_nm": 1.71, "abbe_number": 42, "onset_of_direct_absorption_at_1_per_μm_eV": 5.16, "onset_above_band_gap_eV": 0.39, "onset_of_direct_absorption_at_10_per_μm_eV": 6.87, "direct_absorption_at_589_nm_per_μm": 0, "efficiency_of_an_ideal_solar_cell_0.5_μm_thick_by_direct_absorption_percent": 0.0}, "structure": {"cell": {"a": 13.581}, "sites": [["Cs", "8c", 0.25, 0.25, 0.25], ["B", "48h", 0, 0.0653, 0.1062], ["Cl", "48h", 0, 0.1326, 0.2196]], "relaxed_in": "r²SCAN+rVV10", "starting_structure": "a guess, made by putting other elements into another crystal's structure, and relaxing or resizing it with learned potentials"}, "ground_state": {"method": "r²SCAN+rVV10", "program": "dft", "energy_above_hull_meV_per_atom": 0, "magnetic_order": "none"}, "notes_on_the_results": {"notes": ["Every transition is moved up by 0.78 eV, which makes the least direct gap 4.77 eV, as in HSE06. That is also its band gap.", "The transition across r²SCAN+rVV10's least direct gap, at Γ, is weak: its Kane energy 2|p|²/m is 0.04 eV, as a mean over polarisations. That is summed over the 3 transitions within about 0.03 eV of the lowest. The first transition at that point whose mean Kane energy is 1 eV or more lies 2.00 eV higher.", "Direct absorption that is under 1 per μm, but can still matter in a thick piece, begins at the least direct gap of 4.77 eV.", "Up to 12 eV, the mean ε₂, smoothed by 0.1 eV, has 5 peaks, of which the lowest in energy and the most prominent are 0.11 at 5.3 eV, 7.4 at 7.1 eV, 3.6 at 8.6 eV and 4.7 at 11.1 eV."]}, "run_times": {"this_property": ["HSE06 single point (26 atoms, 2×2×2 k-mesh): 10 s on 16 vCPUs (Intel Xeon).", "r²SCAN+rVV10 single point with independent-particle optics (26 atoms, 3×3×3 k-mesh, 184 bands, k·p interpolation between the k-points): 62 s on 4 vCPUs (Intel Xeon).", "r²SCAN+rVV10 single point with independent-particle optics (26 atoms, 3×3×3 k-mesh, 1 k-point for the optics, 58 empty bands): 48 s on 4 vCPUs (Intel Xeon).", "Together these used 10 vCPU-minutes."]}}